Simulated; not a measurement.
{"formula": "Cs2Pa3IrO12", "space_group": "C2/m", "property": "relaxed structure and formation energy", "method": {"name": "r²SCAN", "program": "The DFT code, and the DFT code for spin–orbit coupling, in r²SCAN's locally collinear form", "known_error": "On compounds of Pa to Cm in our tests, with or without rVV10, it missed over 50 measured formation enthalpies by 0.07 to 0.08 eV per atom and 147 volumes by 2.2% on average. Its competing phases and elements may have used any of our builds. Put on one zero, their energies agreed within 0.13 meV per atom in nine of ten, but about one magnetic run in fifty ended in another state."}, "notes": ["The values with spin–orbit coupling rest on a further run, with no atom moved and the spins started along c. All the others leave it out. With Pa to Cm we haven't tested the coupling's effect on the formation energy against measurement, and it can differ much between functionals and between programs.", "The hull is built from a list of measured and predicted phases of these elements, in the same method. Most of those were relaxed by a learned potential and then loosely by DFT, which in a few left the potential's cell as it was.", "In our tests the cohesive energies of 22 transition metals missed by 0.4 eV per atom on average, and a compound carries its elements' errors in proportion.", "In our tests the cohesive energies of Th to Cm missed by up to 1 eV per atom.", "A label such as Pa1 counts that element's sites, in the structure's order.", "The formation energy is relative to bcc Cs, tetragonal Pa, fcc Ir and O₂ molecules.", "Our list of phases has no other structure of this formula, so none was compared.", "Few compounds of Pa have been made, so a missing competing phase is likelier than usual.", "Protactinium has no stable isotope, so this crystal is radioactive.", "Its gap is called direct or indirect in the zone of the magnetic cell, which is 4 times as large as the crystal's primitive cell and folds its bands.", "The magnetic orders were compared without spin–orbit coupling, which is strong on Ir, and can change which is lowest.", "r²SCAN can choose the wrong magnetic order, or give one to a crystal that really has none."], "caution": "Some of these results are doubtful; see the notes after them.", "values": {"formation_energy_eV_per_atom": -2.707, "energy_above_hull_meV_per_atom": 51, "cohesive_energy_eV_per_atom": 6.14, "band_gap_eV": 0.14, "gap_is_direct": false, "least_direct_gap_eV": 0.17, "density_g_per_cm3": 6.37, "volume_Å3_per_atom": 19.45, "magnetic_order": "antiferromagnetic", "kind_of_order_is_decided_in_this_method": true, "net_moment_μB_per_formula_unit": 0.0, "formation_energy_with_spin_orbit_eV_per_atom": -2.734, "band_gap_with_spin_orbit_eV": 0.11, "dimensions_of_bonding": 3, "is_polar": false, "nearest_neighbours_Å": {"Ir–O": 1.86, "Pa–O": 2.12, "Cs–O": 3.25}, "neighbours": {"Cs": "11 O at 3.25 to 3.82 Å [5 more O at 4.19 to 4.23 Å]", "Pa1 and Pa2": "6 O at 2.12 to 2.26 Å [PaO₆ octahedron, angles 86 to 94°]", "Ir": "6 O (4 at 1.86 and 2 at 1.93 Å) [IrO₆ octahedron]", "O1": "1 Ir at 1.93 Å, 1 Pa at 2.16 Å and 1 Cs at 3.31 Å", "O2": "2 Pa at 2.15 Å (139° apart) and 2 Cs at 3.63 and 3.70 Å", "O3": "1 Ir at 1.86 Å, 1 Pa at 2.26 Å and 2 Cs at 3.63 and 3.78 Å", "O4": "2 Pa at 2.12 and 2.17 Å (136° apart) and 2 Cs at 3.25 and 3.82 Å"}, "shortest_distances_of_other_pairs_Å": {"Pa–Ir": 3.92, "Pa–Pa": 3.98}, "lowest_mixture_of_other_formulas": [{"formula": "CsPaO3", "space_group": "Fd-3m", "share_of_atoms": 0.417, "formation_energy_eV_per_atom": -3.303, "structure_is_from": "our own calculations"}, {"formula": "Pa2O5", "space_group": "R-3m", "share_of_atoms": 0.292, "formation_energy_eV_per_atom": -3.848, "structure_is_from": "our own calculations"}, {"formula": "CsIr2O6", "space_group": "Fd-3m", "share_of_atoms": 0.25, "formation_energy_eV_per_atom": -1.035, "structure_is_from": "Alexandria"}, {"formula": "O2", "space_group": "C2/m", "share_of_atoms": 0.042, "formation_energy_eV_per_atom": -0.028, "structure_is_from": "the Materials Project"}], "energy_above_that_mixture_meV_per_atom": 51}, "structure": {"cell": {"a": 13.43, "b": 8.06, "c": 7.832, "beta": 124.3}, "sites": [["Cs", "4i", 0.3503, 0, 0.0668], ["Pa", "2a", 0, 0, 0], ["Pa", "4f", 0.25, 0.25, 0.5], ["Ir", "2c", 0, 0, 0.5], ["O", "4i", 0.0521, 0, 0.7849], ["O", "4i", 0.3171, 0, 0.573], ["O", "8j", 0.1139, 0.1639, 0.565], ["O", "8j", 0.1338, 0.1902, 0.1826]], "relaxed_in": "r²SCAN", "before_relaxation": {"source": "a calculated one from the Alexandria database", "space_group": "R-3m", "cell": {"a": 8.031, "c": 19.106}, "sites": [["Cs", "6c", 0, 0, 0.3779], ["Pa", "9d", 0.5, 0, 0.5], ["Ir", "3a", 0, 0, 0], ["O", "18h", 0.1132, 0.8868, 0.9432], ["O", "18h", 0.1274, 0.8726, 0.193]]}}, "notes_on_the_results": {"notes": ["DFT reaches this structure both by itself and after a learned potential has taken the relaxation's first steps. No distortion of lower symmetry was looked for, except any that an order of spins or orbitals brings, so the crystal may be unstable against one.", "The crystal's relaxation began in space group R-3m with 18 atoms in the primitive cell, and didn't keep that symmetry.", "Through its 6 O, each Pa shares corners with 4 Pa (Pa–O–Pa 136 to 139°) and 2 Ir. Through its 6 O, Ir shares corners with 6 Pa. That count leaves out Cs.", "Against the structure on which the magnetic orders were first compared, the lowest one's relaxation strains the crystal by up to 1.1% and shifts atoms by up to 0.38 Å.", "Spin–orbit coupling changes the gap by at most a third, and on average narrows the direct gaps by under a third of the least one, so the bands are taken not to be inverted by it.", "Without a U, the gap in r²SCAN of a compound with moments on an open d shell can be several times too narrow.", "The two runs' gaps are 0.11 eV with the coupling and 0.15 eV without it. The gap with the coupling is given as it stands, so its difference from the ground state's own gap includes the change of PAW data. The spins' common axis was held where it started, and another may be lower in energy.", "With spin–orbit coupling, Ir's spin density can point many ways within each atom, and r²SCAN has no unique form for that. The run with it takes the locally collinear form, which follows the spin's direction at each point. The gap and Ir's spin can depend strongly on that choice, and on the code. The projected form, which is the DFT code's default and takes only the spin along one axis, tends to give narrower gaps, and the multicollinear form wider ones. None is known to be the most accurate. We haven't tested this form's energies or densities of states against another code."]}, "run_times": {"relaxation_and_ground_state": ["The learned potential PET-MAD, first guess at the structure, which DFT may not use (18 atoms): 13 s on 4 vCPUs (AMD EPYC).", "r²SCAN single point, 5 runs (18 atoms): from 11 s (4×4×4 k-mesh, light settings) to 38 s (3×3×3 k-mesh, spin-polarised) on 4 vCPUs (Intel Xeon), summing to 2.1 min.", "r²SCAN single point, 12 runs (spin-polarised): from 12 s (18 atoms, 50 k-points, light settings) to 7.1 min (72 atoms, 128 k-points) on 16 vCPUs, summing to 17 min.", "r²SCAN relaxation, 7 runs (spin-polarised): from 15 s (18 atoms, 50 k-points, 4 steps) to 10 min (72 atoms, 30 k-points, 16 steps) on 16 vCPUs, summing to 25 min.", "r²SCAN single point with band energies, 2 runs (72 atoms, 128 k-points, spin-polarised): 3.7 min (bands at 31 k-points) and 9.1 min (bands at 48 k-points) on 16 vCPUs.", "r²SCAN single point with band energies (72 atoms, 12 k-points, bands at 15 k-points, spin-polarised): 4.1 min on 16 vCPUs (Intel Xeon).", "r²SCAN+SOC single point with band energies (72 atoms, 12 k-points, bands at 15 k-points, with a search for the band edges over many further k-points): 9.9 min on 16 vCPUs (Intel Xeon).", "Together these used 18 vCPU-hours."]}}